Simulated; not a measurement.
{"formula": "La6RuIr2Br3", "space_group": "C2/m", "property": "relaxed structure and formation energy", "method": {"name": "r²SCAN+rVV10", "program": "our DFT code"}, "notes": ["A learned potential took the relaxation's first steps, and DFT finished it. No distortion of lower symmetry was looked for, except any that an order of spins or orbitals brings, so the crystal may be unstable against one.", "The values with spin–orbit coupling rest on a further run, with no atom moved. All the others leave it out. In our tests on six compounds, our DFT code and VASP differed by 0.01 eV per atom on average in the coupling's effect on the formation energy.", "The hull is built from a list of measured and predicted phases of these elements, in the same method. Most of those were relaxed by a learned potential and then loosely by DFT, which in a few left the potential's cell as it was.", "In our tests the cohesive energies of 22 transition metals missed by 0.4 eV per atom on average, and a compound carries its elements' errors in proportion.", "The states at the Fermi level are averaged over about 0.1 eV.", "A label such as La1 counts that element's sites, in the structure's order.", "Our list of phases has no other structure of this formula, so none was compared."], "values": {"formation_energy_eV_per_atom": -1.26, "energy_above_hull_meV_per_atom": 0, "cohesive_energy_eV_per_atom": 5.57, "band_gap_eV": 0.0, "states_at_fermi_level_per_eV_per_atom": 0.38, "unenhanced_sommerfeld_coefficient_mJ_per_K2_per_mol_of_atoms": 0.89, "density_g_per_cm3": 7.4, "volume_Å3_per_atom": 29.16, "magnetic_order": "none", "formation_energy_with_spin_orbit_eV_per_atom": -1.244, "band_gap_with_spin_orbit_eV": 0.0, "states_at_fermi_level_with_spin_orbit_per_eV_per_atom": 0.36, "dimensions_of_bonding": 3, "is_polar": false, "nearest_neighbours_Å": {"La–Ru": 2.81, "La–Ir": 2.84, "La–Br": 3.34}, "neighbours": {"La1": "1 Ru at 2.81 Å, 2 Ir at 2.87 Å and 3 Br (2 at 3.35 and 1 at 3.42 Å)", "La2": "3 Ir (2 at 2.84 and 1 at 2.86 Å) and 3 Br (1 at 3.36 and 2 at 3.37 Å)", "La3": "2 Ru at 2.83 Å, 1 Ir at 2.89 Å and 3 Br (1 at 3.34 and 2 at 3.38 Å)", "Ru": "6 La (2 at 2.81 and 4 at 2.83 Å) [octahedron, angles 86 to 94°]", "Ir": "6 La at 2.84 to 2.89 Å [octahedron, angles 85 to 94°]", "Br1 and Br2": "6 La at 3.34 to 3.42 Å [BrLa₆ octahedron, angles 75 to 104°]"}, "shortest_distances_of_other_pairs_Å": {"La–La": 3.86}, "lowest_mixture_of_other_formulas": [{"formula": "La4RuIrBr2", "space_group": "P2/m", "share_of_atoms": 0.667, "formation_energy_eV_per_atom": -1.2, "structure_is_from": "Alexandria"}, {"formula": "La2IrBr", "space_group": "R-3m", "share_of_atoms": 0.333, "formation_energy_eV_per_atom": -1.371, "structure_is_from": "Alexandria"}], "energy_above_that_mixture_meV_per_atom": -3}, "structure": {"cell": {"a": 19.717, "b": 4.154, "c": 9.152, "beta": 111.02}, "sites": [["La", "4i", 0.1528, 0, 0.1096], ["La", "4i", 0.1777, 0, 0.5537], ["La", "4i", 0.4901, 0, 0.7825], ["Ru", "2a", 0, 0, 0], ["Ir", "4i", 0.3331, 0, 0.6656], ["Br", "2c", 0, 0, 0.5], ["Br", "4i", 0.3337, 0, 0.1661]], "relaxed_in": "r²SCAN+rVV10", "before_relaxation": {"source": "a calculated one from the Alexandria database", "space_group": "C2/m", "cell": {"a": 19.911, "b": 4.187, "c": 9.274, "beta": 111.16}, "sites": [["La", "4i", 0.1521, 0, 0.1096], ["La", "4i", 0.1785, 0, 0.5528], ["La", "4i", 0.4894, 0, 0.7825], ["Ru", "2a", 0, 0, 0], ["Ir", "4i", 0.333, 0, 0.666], ["Br", "2c", 0, 0, 0.5], ["Br", "4i", 0.3341, 0, 0.1666]]}}, "notes_on_the_results": {"notes": ["Through its 3 Br, each La shares edges with 3 La, and corners with 9 La (La–Br–La 75 to 180°). That count leaves out Ru and Ir.", "The formation energy is relative to double hcp La, hcp Ru, fcc Ir and solid Br₂.", "The relaxed crystal is itself among the listed phases, one from Alexandria.", "No lower state came from starting with parallel spins."], "on_the_method": {"known_error": "On compounds with a large volume per atom in our tests, it missed measured formation enthalpies by 0.06 eV per atom and volumes by 1.7% on average. Its competing phases and elements may have used any of our builds. Put on one zero, their energies agreed within 0.13 meV per atom in nine of ten, but about one magnetic run in fifty ended in another state."}}, "run_times": {"relaxation_and_ground_state": ["The learned potential PET-MAD, first guess at the structure, which DFT may not use (12 atoms): 18 s on 4 vCPUs (AMD EPYC).", "Our DFT code, r²SCAN+rVV10 single point (12 atoms, 24 k-points, spin-polarised): 32 s on 4 vCPUs (Intel Xeon).", "Our DFT code, r²SCAN+rVV10 single point, 4 runs (12 atoms): from 7 s (96 k-points, light settings) to 37 s (288 k-points) on 16 vCPUs (Intel Xeon), summing to 1.7 min.", "Our DFT code, r²SCAN+rVV10 relaxation (12 atoms, 108 k-points, 6 steps): 12 s on 16 vCPUs (AMD EPYC).", "Our DFT code, r²SCAN+rVV10 single point with band energies (12 atoms, 160 k-points, bands at 204 k-points): 24 s on 16 vCPUs (Intel Xeon).", "Our DFT code, r²SCAN+rVV10 single point with density of states (12 atoms, 80 k-points, 640-point k-mesh for the density of states): 31 s on 16 vCPUs (Intel Xeon).", "Our DFT code, r²SCAN+rVV10+SOC single point with density of states (12 atoms, 80 k-points, 640-point k-mesh for the density of states): 82 s on 16 vCPUs (Intel Xeon).", "Together these used 71 vCPU-minutes."]}}